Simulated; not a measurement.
{"film": "amorphous In–Ga–Zn oxide (In:Ga:Zn = 2:2:1)", "defect": "one added H", "series": "Added H atoms in amorphous In–Ga–Zn oxide (In:Ga:Zn = 2:2:1), from site to site", "method": "Plane-wave PAW DFT in our DFT code, at the one k-point (¼, ¼, ¼) and at the film's own fixed lattice. r²SCAN found the structures, with the middle of a smooth cutoff at 330 eV in the searches and then at 540 eV. HSE06, DD-PBE0 and HISS are single points at those structures, at 510 eV. DD-PBE0 has 1/ε∞ = 0.278 of exact exchange, by the film's calculated ε∞, and HISS is a double range-separated hybrid. An even number of electrons was relaxed without spin, and then tested for a lower magnetic state in r²SCAN, but in the hybrids only at saddles with a narrow gap. \"HSE06, relaxed\" is no single point, but has each structure converged again in HSE06. At each charge DFT relaxed starting structures about the site, and for a full shell that stayed there a learned potential proposed more. The lowest form at the site was taken, which needn't be the lowest in the cell. Where hops were searched, it then settled, step by step, into any lower minimum that it reaches with its electrons kept, either over less than 0.2 eV or, if that minimum is no hop away, by a way no higher than its lowest hop. Values are for the settled form unless they say otherwise. H was searched throughout one sphere, of radius 3.5 Å about an O, so its forms lie at different places. At +1 it's a hydroxyl. At −1 it was searched as H⁻ on metal, and separately as a hydroxyl beside two electrons that metals trap within 4.2 Å of the H, and a level takes the lower of those in each method unless it says otherwise. That second search mostly began by drawing two metals together as the O between them made way. It had no learned potential, hops or settling, so how fast its form arises is unknown, and charge 0 wasn't started from it. A hop moves an O or H by over 1.5 Å to another site, or changes what an H is bonded to. It keeps any trapped electrons at every minimum and saddle on its way, and in r²SCAN has a barrier back of at least 0.15 eV. Its barrier is r²SCAN's highest saddle over the start, with no zero-point energy or correction for images. Where it has several, those within 0.1 eV of that one were tested too, and some lower ones, as where its prefactor is large. Its rate adds the waiting time over any of them that lengthens the wait by a quarter or more in some method. An untested one may still be the slowest. A rate is along that one way, and counts no time in any minimum but the start. A hop's end may fall further. A single hop may be undone, so these aren't the activation energies of diffusion. Climbing-image nudged elastic bands (NEBs) ran towards the likeliest neighbouring minima. A saddle was sought at each hump, and any that converged was relaxed down both sides, until saddles, or NEBs with no hump, joined the two ends, or a few rounds had run. The lowest hops found are given, with each sort of end in turn. Rates are from harmonic transition-state theory with quantum modes and no thermal expansion, times Skodje and Truhlar's tunnelling factor for a parabolic barrier. A prefactor is one saddle's rate divided by exp(−barrier/kT), so it includes the zero-point energy, which the barrier leaves out. Every method's rate has r²SCAN's prefactor, in which any other mode within 15 cm⁻¹ of zero counts as 15. The modes are the whole cell's, at the lower cutoff. Structures and charges are r²SCAN's. In, Ga and Zn count as bonded to O within 2.65, 2.35 and 2.5 Å, and to H within 2.45, 2.2 and 2.25. A bond to O is broken or made if it passes that by 0.15 Å on both sides. Coordinates are in Å from the O, the vacant site, the H or the middle of two H.", "film's_making": "The film is modelled by 8 cubic, periodic and stoichiometric cells of 168 atoms, with no surface and no hydrogen of their own. A learned potential cooled each from a melt, at 10 K/ps from 1,900 to 700 K, at no pressure. r²SCAN relaxed the cells to zero pressure, though a cube keeps a shear stress of about 1 GPa, and aged them: it put a vacancy (neutral, and +2) or a proton at each O, or a hydride beside each metal atom, relaxed, undid that and relaxed again, and kept any form that was over 0.04 eV lower with no O–O or metal–metal bond. A wider search can still find lower ones. A sputtered or ALD film isn't made so, and its structure may differ.", "known_errors": "At 34 sites r²SCAN's search was repeated with twice the effort and another seed. Of their 50 lowest barriers, 37 stayed within 0.05 eV. The rest moved by a median of 24%, and three several-fold, mostly as the defect began in another form. At the full cutoff and with opposite finite differences, 12 hops' r²SCAN prefactors moved by 0.08 of a decade (root mean square; 20%), but the harmonic approximation itself wasn't tested. Converged again in cells eight times as large, in r²SCAN at the lower cutoff, 61 barriers moved by 0.10 eV (root mean square; 12% of their mean), and most where the defect rearranges the film widely. Nine more had saddles whose filled level lay over r²SCAN's conduction edge or within 0.3 eV of it, and at least four of those ionised. Even with their electrons kept at the defect, the nine fell by 25% on average (17% in HSE06 at those structures), and two by over 75%. At the same structures, 31 r²SCAN barriers differed in VASP by 0.05 eV (root mean square; 6%). Against the RPA at the same structures, 36 barriers of defects with H were on average 12% lower in r²SCAN, and 7 to 8% in HSE06 and DD-PBE0, while HISS's scattered by 12%. For 24 of bare vacancies, the root mean square difference was 5% in HSE06 and DD-PBE0, 10% in r²SCAN and 14% in HISS. ", "lab_check": "We found no measurement of single hops in a film, or of H⁻'s, so only H⁺'s long-range diffusion was tested. For H⁺ in crystalline In₂O₃, HSE06's diffusivity at 450 °C was 6 times the measured one, within our bar of 30 times, but its activation energy was 44% (0.21 eV) too high, which misses our bar of 25%. In amorphous InGaZnO₄, HSE06's diffusivity (a geometric mean of eight cells) was off from four measured ones by a factor of 12 (from the logarithms' root mean square), within the bar of 30, being about 12 times too low at 100 °C and 19 times too high at 400. Its activation energy was 54% (0.44 eV) over the slope through those four, which misses the bar of 25%, and the other methods' were 46 to 68% over. The search was widened after the first comparison, in which HSE06 had a factor of 14 and 61%. The four are from one study, by way of a later paper's figure, of films rich in H whose ratio we took to be 1:1:1, and don't lie on one line: deuterium's slope up to 200 °C is 0.89 eV, and H's from 300 °C is 1.29. In crystalline ZnO, where we set no bar as measured slopes disagree, HSE06's diffusivity at 300 °C was about 85 times two measured ones, which traps may lower. Models of films' anneals and transistors' drift that were built on like calculations have missed their tests against measurements.", "cell": {"atoms": "In28 Ga28 Zn14 O98", "side_Å": 12.84, "film's_density_g/cm³": 5.88}, "site": "cell 3, site 73, an O that was chosen at random, apart from its cell's others", "charges": [{"charge": "+1", "start": {"hydrogen_is": "a hydroxyl", "hydrogen": [{"nearest_O_Å": 0.988, "next_O_Å": 1.71, "between_those_O_Å": 2.51, "nearest_O's_metals": "In at 2.17 Å (6 O), In at 2.24 Å (6 O), In at 2.28 Å (6 O)", "Bader_charge_e": 0.6}]}, "search": "35 relaxations at neighbouring places, 54 NEBs and 55 saddles", "hops": [{"hop": "the proton moves to another O", "saddles_on_the_way": 4, "at_the_highest": "a rearrangement on the way", "H_moves_Å": [1.88], "film's_change": {"furthest_move": "In by 1.60 Å", "move_over_0.5_Å": "2 In, 7 O, 1 Ga and 1 Zn", "bonds_broken": "4 In–O and 1 Ga–O", "bonds_made": "3 In–O, 1 Ga–O and 1 Zn–O"}, "saddle": {"its_unstable_mode_moves_most": "O", "hydrogen": [{"nearest_O_Å": 0.974, "next_O_Å": 2.13, "between_those_O_Å": 2.75, "nearest_O's_metals": "In at 2.16 Å (6 O), In at 2.24 Å (6 O), In at 2.39 Å (5 O)", "Bader_charge_e": 0.58}], "moving_O's_metals": "Ga at 1.82 Å (4 O), In at 2.08 Å (6 O)", "atoms_within_3.5_Å_of_the_moving_O_xyz": "O 0.00 0.00 0.00; Ga 0.02 0.77 1.65; In 1.28 -1.24 -1.07; H -0.39 -2.15 0.39; Ga 0.42 1.59 -1.99; O 0.60 -0.08 -2.79; O -1.24 2.19 -1.54; O 2.94 -0.14 -0.03; O -0.06 -0.57 2.97; O 1.50 1.90 1.84; O -0.41 -2.89 1.03; O -0.49 -2.56 -1.71; O -1.11 2.33 1.86; O -2.81 -0.70 -1.43; O 1.88 2.38 -1.28; O -2.80 -0.16 1.81", "imaginary_wavenumber_cm⁻¹": 122}, "end": {"hydrogen_is": "a hydroxyl", "hydrogen": [{"nearest_O_Å": 0.988, "next_O_Å": 1.78, "between_those_O_Å": 2.72, "nearest_O's_metals": "Ga at 1.89 Å (4 O), In at 2.18 Å (6 O)", "Bader_charge_e": 0.6}]}, "end_over_the_start_eV": {"r²SCAN": 0.41, "HSE06": 0.33, "DD-PBE0": 0.32, "HISS": 0.33, "HSE06, relaxed": 0.36}, "barrier_eV": {"r²SCAN": 0.75, "HSE06": 0.72, "DD-PBE0": 0.72, "HISS": 0.76, "HSE06, relaxed": 0.74}, "barrier's_range_across_methods": {"eV": 0.04, "percent_of_their_mean": 6}, "zero-point_change_eV": -0.03, "rates": {"100 °C": {"prefactor_THz": 19.0, "log10_of_the_rate_per_second": {"r²SCAN": 3.2, "HSE06": 3.6, "DD-PBE0": 3.6, "HISS": 3.0, "HSE06, relaxed": 3.3}, "range_in_decades": 0.6, "H's_rate_over_D's": 1.0}, "250 °C": {"prefactor_THz": 18.0, "log10_of_the_rate_per_second": {"r²SCAN": 6.0, "HSE06": 6.3, "DD-PBE0": 6.4, "HISS": 5.9, "HSE06, relaxed": 6.1}, "range_in_decades": 0.4, "H's_rate_over_D's": 1.0}, "400 °C": {"prefactor_THz": 17.0, "log10_of_the_rate_per_second": {"r²SCAN": 7.6, "HSE06": 7.9, "DD-PBE0": 7.9, "HISS": 7.6, "HSE06, relaxed": 7.7}, "range_in_decades": 0.3, "H's_rate_over_D's": 1.0}}}, {"hop": "the proton moves to another O", "saddles_on_the_way": 3, "H_moves_Å": [1.81], "film's_change": {"furthest_move": "In by 1.59 Å", "move_over_0.5_Å": "1 In, 4 O and 1 Zn", "bonds_broken": "2 In–O and 1 Zn–O", "bonds_made": "2 In–O and 1 Zn–O"}, "saddle": {"its_unstable_mode_moves_most": "H", "hydrogen": [{"nearest_O_Å": 1.19, "next_O_Å": 1.29, "between_those_O_Å": 2.48, "nearest_O's_metals": "Ga at 1.89 Å (4 O), In at 2.26 Å (6 O), In at 2.38 Å (6 O)", "Bader_charge_e": 0.61}], "atoms_within_3.5_Å_of_the_moving_H_xyz": "H 0.00 0.00 0.00; O -1.19 0.01 0.08; O 1.29 0.09 0.01; Ga -1.47 1.42 -1.14; Ga 1.54 -1.67 0.69; O 0.88 -0.65 2.29; In -1.12 0.08 2.46; O 0.04 2.51 -1.03; Ga 1.70 1.17 1.92; O -0.08 1.99 2.03; In 1.93 1.57 -1.39; O 0.15 -2.97 0.72; In -2.78 -1.52 -0.42; O 1.42 0.24 -2.92; O -1.42 0.72 -2.84; O -1.51 -2.20 -1.91; O 2.08 -2.40 -1.03", "imaginary_wavenumber_cm⁻¹": 883}, "end": {"hydrogen_is": "a hydroxyl", "hydrogen": [{"nearest_O_Å": 0.991, "next_O_Å": 1.79, "between_those_O_Å": 2.77, "nearest_O's_metals": "Ga at 1.94 Å (5 O), In at 2.16 Å (6 O)", "Bader_charge_e": 0.6}]}, "end_over_the_start_eV": {"r²SCAN": 0.72, "HSE06": 0.72, "DD-PBE0": 0.74, "HISS": 0.8}, "barrier_eV": {"r²SCAN": 1.0, "HSE06": 1.06, "DD-PBE0": 1.09, "HISS": 1.23, "HSE06, relaxed": 1.05}, "barrier's_range_across_methods": {"eV": 0.23, "percent_of_their_mean": 21}, "zero-point_change_eV": -0.17, "rates": {"100 °C": {"prefactor_THz": 16000.0, "log10_of_the_rate_per_second": {"r²SCAN": 2.7, "HSE06": 1.9, "DD-PBE0": 1.5, "HISS": -0.4, "HSE06, relaxed": 2.0}, "range_in_decades": 3.1, "H's_rate_over_D's": 4.4}, "250 °C": {"prefactor_THz": 4200.0, "log10_of_the_rate_per_second": {"r²SCAN": 6.0, "HSE06": 5.4, "DD-PBE0": 5.1, "HISS": 3.8, "HSE06, relaxed": 5.5}, "range_in_decades": 2.2, "H's_rate_over_D's": 2.8}, "400 °C": {"prefactor_THz": 2100.0, "log10_of_the_rate_per_second": {"r²SCAN": 7.8, "HSE06": 7.4, "DD-PBE0": 7.2, "HISS": 6.1, "HSE06, relaxed": 7.4}, "range_in_decades": 1.7, "H's_rate_over_D's": 2.3}}, "notes": ["At the end, relaxing in HSE06 led to another structure, with a move of 0.5 Å, so that has no value.", "Its prefactor is unusually large, as the modes are much softer at the saddle. The harmonic rate may be too high, or another of its saddles may limit it."]}, {"hop": "the proton moves to another O", "saddles_on_the_way": 2, "H_moves_Å": [2.58], "film's_change": {"furthest_move": "In by 1.62 Å", "move_over_0.5_Å": "1 In, 5 O and 1 Zn", "bonds_broken": "1 In–O and 1 Ga–O", "bonds_made": "2 In–O, 1 Ga–O and 1 Zn–O"}, "saddle": {"its_unstable_mode_moves_most": "H", "hydrogen": [{"nearest_O_Å": 1.164, "next_O_Å": 1.34, "between_those_O_Å": 2.47, "nearest_O's_metals": "Ga at 1.87 Å (4 O), Ga at 1.97 Å (5 O), In at 2.55 Å (6 O)", "Bader_charge_e": 0.61}], "atoms_within_3.5_Å_of_the_moving_H_xyz": "H 0.00 0.00 0.00; O 0.65 -0.44 0.86; O -0.43 0.31 -1.23; In 0.94 -1.30 -1.53; Ga 2.22 0.75 0.69; In -2.33 0.87 -0.32; O -1.04 2.41 0.37; O -2.40 -1.11 0.62; O 2.61 -0.20 -0.95; Ga 0.68 -1.83 2.11; O -0.63 -2.61 -1.44; O 1.47 1.93 2.11; Zn -1.76 -2.80 0.12; In 0.09 1.29 -3.24", "imaginary_wavenumber_cm⁻¹": 987}, "end": {"hydrogen_is": "a hydroxyl", "hydrogen": [{"nearest_O_Å": 0.998, "next_O_Å": 1.68, "between_those_O_Å": 2.63, "nearest_O's_metals": "Ga at 1.92 Å (5 O), Ga at 2.19 Å (5 O), In at 2.32 Å (6 O)", "Bader_charge_e": 0.63}]}, "end_over_the_start_eV": {"r²SCAN": 0.28, "HSE06": 0.2, "DD-PBE0": 0.19, "HISS": 0.19, "HSE06, relaxed": 0.21}, "barrier_eV": {"r²SCAN": 1.2, "HSE06": 1.21, "DD-PBE0": 1.23, "HISS": 1.32, "HSE06, relaxed": 1.2}, "barrier's_range_across_methods": {"eV": 0.12, "percent_of_their_mean": 10}, "zero-point_change_eV": -0.16, "rates": {"100 °C": {"prefactor_THz": 7000.0, "log10_of_the_rate_per_second": {"r²SCAN": -0.4, "HSE06": -0.5, "DD-PBE0": -0.8, "HISS": -2.0, "HSE06, relaxed": -0.4}, "range_in_decades": 1.7, "H's_rate_over_D's": 5.0}, "250 °C": {"prefactor_THz": 1700.0, "log10_of_the_rate_per_second": {"r²SCAN": 3.6, "HSE06": 3.6, "DD-PBE0": 3.4, "HISS": 2.5, "HSE06, relaxed": 3.6}, "range_in_decades": 1.2, "H's_rate_over_D's": 3.0}, "400 °C": {"prefactor_THz": 840.0, "log10_of_the_rate_per_second": {"r²SCAN": 5.9, "HSE06": 5.9, "DD-PBE0": 5.7, "HISS": 5.0, "HSE06, relaxed": 5.9}, "range_in_decades": 0.9, "H's_rate_over_D's": 2.4}}}]}, {"charge": "−1", "start": {"hydrogen_is": "H on metal", "hydrogen": [{"nearest_O_Å": 2.459, "its_metals": "In at 1.92 Å (6 O), In at 1.98 Å (5 O)", "Bader_charge_e": -0.44}]}, "search": "22 relaxations at neighbouring places, 15 NEBs and 24 saddles", "ionising": "It can give electrons to the conduction band, as it becomes a hydroxyl. In r²SCAN the lowest such way found has its top 0.44 eV over the start. That is only an upper bound, and has no rate, since the band lies well over its true edge at this k-point.", "hops": [{"hop": "H moves among the metals", "saddles_on_the_way": 1, "H_moves_Å": [2.43], "film's_change": {"furthest_move": "O by 1.12 Å", "move_over_0.5_Å": "1 O", "bonds_broken": "1 In–O", "bonds_made": "1 In–O and 1 Zn–O"}, "saddle": {"its_unstable_mode_moves_most": "H", "hydrogen": [{"nearest_O_Å": 2.301, "its_metals": "In at 1.71 Å (4 O)", "Bader_charge_e": -0.34}], "atoms_within_3.5_Å_of_the_moving_H_xyz": "H 0.00 0.00 0.00; In -1.61 0.25 -0.51; O 0.72 2.19 -0.01; Ga 1.32 -1.71 -0.98; O -0.40 -2.35 -0.61; O 1.15 -1.22 1.93; O 2.53 -0.16 -0.43; In -0.73 -2.08 1.56; Ga 1.92 1.61 -1.16; O 1.08 0.85 -2.56; O -2.55 -1.04 1.09; Zn 2.68 0.29 1.52; O -2.32 2.08 0.26; O -1.65 1.64 -2.42; O -2.92 -0.96 -1.58", "imaginary_wavenumber_cm⁻¹": 128}, "end": {"hydrogen_is": "H on metal", "hydrogen": [{"nearest_O_Å": 2.414, "its_metals": "Ga at 1.76 Å (4 O), In at 1.77 Å (4 O)", "Bader_charge_e": -0.41}]}, "end_over_the_start_eV": {"r²SCAN": 0.15, "HSE06": 0.22, "DD-PBE0": 0.25, "HISS": 0.37, "HSE06, relaxed": 0.19}, "barrier_eV": {"r²SCAN": 0.35, "HSE06": 0.33, "DD-PBE0": 0.34, "HISS": 0.37, "HSE06, relaxed": 0.33}, "barrier's_range_across_methods": {"eV": 0.05, "percent_of_their_mean": 13}, "zero-point_change_eV": -0.03, "rates": {"100 °C": {"prefactor_THz": 15.0, "log10_of_the_rate_per_second": {"r²SCAN": 8.5, "HSE06": 8.7, "DD-PBE0": 8.6, "HISS": 8.1, "HSE06, relaxed": 8.7}, "range_in_decades": 0.6, "H's_rate_over_D's": 1.1}, "250 °C": {"prefactor_THz": 14.0, "log10_of_the_rate_per_second": {"r²SCAN": 9.8, "HSE06": 10.0, "DD-PBE0": 9.9, "HISS": 9.6, "HSE06, relaxed": 10.0}, "range_in_decades": 0.4, "H's_rate_over_D's": 1.0}, "400 °C": {"prefactor_THz": 15.0, "log10_of_the_rate_per_second": {"r²SCAN": 10.6, "HSE06": 10.7, "DD-PBE0": 10.7, "HISS": 10.4, "HSE06, relaxed": 10.7}, "range_in_decades": 0.3, "H's_rate_over_D's": 1.0}}, "notes": ["In HISS there is little or no barrier back, so the end wouldn't last."]}, {"hop": "H moves among the metals", "saddles_on_the_way": 2, "H_moves_Å": [2.55], "film's_change": {"furthest_move": "O by 1.39 Å", "move_over_0.5_Å": "5 O, 1 Zn and 1 In", "bonds_broken": "1 In–O and 2 Zn–O", "bonds_made": "3 Zn–O"}, "saddle": {"its_unstable_mode_moves_most": "H", "hydrogen": [{"nearest_O_Å": 2.327, "its_metals": "In at 1.80 Å (4 O), Ga at 2.05 Å (5 O)", "Bader_charge_e": -0.41}], "atoms_within_3.5_Å_of_the_moving_H_xyz": "H 0.00 0.00 0.00; In 0.14 -1.29 -1.24; Ga 1.85 0.10 0.87; O -1.46 1.78 0.33; O 0.82 -0.96 2.11; O 2.18 -0.96 -0.69; O -1.78 -0.49 -1.97; O 1.07 1.48 2.16; In -2.83 0.31 -0.29; O 2.70 1.62 0.08; In -1.03 1.84 2.49; O -2.82 -1.71 0.66; O -0.70 -3.18 -1.15; O 0.70 -0.93 -3.25; Ga -1.27 3.10 -0.93", "imaginary_wavenumber_cm⁻¹": 42}, "end": {"hydrogen_is": "H on metal", "hydrogen": [{"nearest_O_Å": 2.377, "its_metals": "In at 1.76 Å (4 O)", "Bader_charge_e": -0.38}]}, "end_over_the_start_eV": {"r²SCAN": 0.6, "HSE06": 0.54, "DD-PBE0": 0.53, "HISS": 0.46, "HSE06, relaxed": 0.52}, "barrier_eV": {"r²SCAN": 0.83, "HSE06": 0.75, "DD-PBE0": 0.75, "HISS": 0.69, "HSE06, relaxed": 0.76}, "barrier's_range_across_methods": {"eV": 0.14, "percent_of_their_mean": 18}, "zero-point_change_eV": 0.0, "rates": {"100 °C": {"prefactor_THz": 24.0, "log10_of_the_rate_per_second": {"r²SCAN": 2.2, "HSE06": 3.2, "DD-PBE0": 3.3, "HISS": 4.0, "HSE06, relaxed": 3.2}, "range_in_decades": 1.9, "H's_rate_over_D's": 1.0}, "250 °C": {"prefactor_THz": 26.0, "log10_of_the_rate_per_second": {"r²SCAN": 5.4, "HSE06": 6.1, "DD-PBE0": 6.2, "HISS": 6.8, "HSE06, relaxed": 6.1}, "range_in_decades": 1.3, "H's_rate_over_D's": 1.0}, "400 °C": {"prefactor_THz": 28.0, "log10_of_the_rate_per_second": {"r²SCAN": 7.2, "HSE06": 7.8, "DD-PBE0": 7.8, "HISS": 8.3, "HSE06, relaxed": 7.8}, "range_in_decades": 1.0, "H's_rate_over_D's": 1.0}}}]}], "note_on_the_runs": "A run of rough relaxations has up to four, with the time of all and the steps of the longest.", "run_times": ["rough r²SCAN relaxations of a search, in our DFT code, 16 runs (169 atoms): 157 to 405 s each on 8 vCPUs (AMD EPYC, Intel Xeon).", "rough r²SCAN bands, with their saddles and descents, in our DFT code, 69 runs (169 atoms): 117 to 2,511 s each on 8 vCPUs (AMD EPYC, Intel Xeon).", "r²SCAN saddle search and single point, in our DFT code, 6 runs (169 atoms): 229 to 342 s each on 8 vCPUs (AMD EPYC, Intel Xeon).", "single points in HSE06, DD-PBE0, HISS, with the search for lower states, in our DFT code, 10 runs (169 atoms): 42 to 85 s each on one H200.", "HSE06 saddle search and single point, in our DFT code, 5 runs (169 atoms): 27 to 82 s each on one H200.", "r²SCAN relaxation and single point, in our DFT code, 5 runs (169 atoms): 214 to 292 s each on 8 vCPUs (AMD EPYC).", "HSE06 relaxation and single point, in our DFT code, 5 runs (169 atoms): 22 to 39 s each on one H200.", "the whole cell's rough r²SCAN force constants, by finite differences, in our DFT code, 7 runs (169 atoms): 174 to 209 s each on one H200.", "the whole cell's rough r²SCAN force constants, by finite differences, in our DFT code (169 atoms): 199 s on one H100.", "single points in r²SCAN, HSE06, DD-PBE0, HISS, with the search for lower states, in our DFT code, 2 runs (169 atoms): 45 to 64 s each on one H100."]}